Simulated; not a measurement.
{"formula": "Ti6ZnIn5", "space_group": "Cmmm", "property": "a calculation that gave no result", "of": {"calculation": "a calculation of field gradients", "settings": {"element": "In", "spin_orbit": false}}, "method": {"name": "a calculation of field gradients, for the crystal as relaxed in r²SCAN", "program": "dft"}, "notes": ["The remaining notes are on the crystal's structure and ground state.", "r²SCAN can give a metal moments that are too large, or that the real one lacks, and can choose the wrong order."], "caution": "The crystal's structure or ground state is in some doubt; see the notes after the results.", "structure": {"cell": {"a": 4.167, "b": 12.512, "c": 8.569}, "sites": [["Ti", "4k", 0, 0, 0.2435], ["Ti", "8n", 0, 0.3357, 0.244], ["Zn", "2b", 0.5, 0, 0], ["In", "2c", 0.5, 0, 0.5], ["In", "4i", 0, 0.1612, 0], ["In", "4j", 0, 0.167, 0.5]], "relaxed_in": "r²SCAN", "starting_structure": "a calculated one from the Alexandria database"}, "ground_state": {"method": "r²SCAN", "program": "dft", "energy_above_hull_meV_per_atom": 6, "magnetic_order": "ferrimagnetic", "kind_of_order_is_decided_in_this_method": false}, "notes_on_the_results": {"notes": ["The electrons settled in another state when they were calculated again.", "The remaining notes are on the crystal's structure and ground state.", "The magnetic order is undecided, since the lowest states are too close to rank with confidence.", "In its magnetic order, a distortion shifts atoms by up to 0.01 Å, which is averaged out in the structure that is given."]}, "run_times": {"this_calculation": ["r²SCAN single point with electric field gradients, 3 runs (12 atoms, 810 k-points, spin-polarised): 3.8 to 4.9 min each on 16 vCPUs (AMD EPYC), summing to 13 min."]}}